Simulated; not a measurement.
{"guest": "Si", "face": "Ir(211)", "about": "Si on the face and between the atoms under it. That bears on whether it gathers at the face of a growing film of Ir, or is buried in it. The face was cut from the crystal with a = 3.86 Å. It has (111) terraces three atoms wide, between (100) steps.", "coverage": "1 Si atom in the cell, or 1.4 on each nm²", "method": "Plane-wave PAW DFT in VASP 6.6.1, with its usual datasets at 450 eV. rev-vdW-DF2 made the structures, from the proposals of the learned potential PET-MAD. RPBE, BEEF-vdW and r²SCAN+rVV10 are single points on those, with all lengths scaled to each one's own lattice. The face is an ideal one, in a small cell with no other defect, and energies are electronic unless they say otherwise. The slab is Ir56, 10.1 Å thick with its lowest 16 atoms held, in a cell of 0.73 nm² by 23.7 Å. Its k-mesh is 3×3 for structures and 4×4 shifted for energies, which are extrapolated from a Gaussian smearing of 0.2 eV, and have a dipole correction. The slab's runs have no spin, and each state was tested for a magnet from one start in rev-vdW-DF2. Against rev-vdW-DF2's, lengths are +0.7% in RPBE, +0.6% in BEEF-vdW, -0.4% in r²SCAN+rVV10. A depth is measured from the surface that a ball of radius 4 Å traces as it rolls over the film's nuclei. An atom is on the face where that is negative, shallow down to 2.15 Å, and deep from there to 4.3 Å.", "search": "PET-MAD relaxed 181 starts of the atom, on the face and under it, and found 11 minima that leave the other atoms on their sites. DFT relaxed the lowest few of each zone, and also started in up to three shallow holes where PET-MAD has no minimum. A zone's state is the lowest that ended there. Any structure in which whole planes of the film had slid was set aside, even if lower, since these values are for the unfaulted film.", "known_errors": ["Our check against measurements, mostly quoted ones, had only lone atoms in pure metals, with no halogen and only two on a lattice site. It added the interstitials' zero-point energies. For the deepest H's energy against the enthalpy of solution in the bulk, in 14 cases (H), rev-vdW-DF2 was off by a mean 0.11 eV (24% of their mean size), and by 21% in the changes between them, which met our mark. The first figure is 42% in RPBE, 52% in BEEF-vdW and 23% in r²SCAN+rVV10. For the face's state against the deepest, beside the enthalpy of segregation, in 15 cases (C, S, Si and H), rev-vdW-DF2 was off by a mean 0.29 eV (23% of their mean size), and by 56% in the changes between them, which missed our mark. The first figure is 25% in RPBE, 25% in BEEF-vdW and 30% in r²SCAN+rVV10. Those on a lattice site were off by 0.70 eV (50%) and 0.75 eV (79%), against measurements that we had marked beforehand as weak.", "In random samples, the differences between a case's states and tops moved by a mean 0.01 eV (1% of their mean size) and at most 0.10 eV, in 174 cases, with two more k-points each way in rev-vdW-DF2. Lone atoms' formation energies then moved by a mean 0.01 eV (1% of their mean size) and at most 0.14 eV, in 171 cases. The Bader charges' grid wasn't tested.", "Our DFT code, a second code with its own datasets, differed on the energies between states and tops by a mean 0.02 eV (1% of their mean size) and at most 0.14 eV, in 122 cases, and in r²SCAN+rVV10 by a mean 0.02 eV (1% of their mean size) and at most 0.15 eV, in 122 cases. It didn't repeat the formation energies.", "On lattice sites, a larger slab moved those differences in rev-vdW-DF2 by a mean 0.11 eV (13% of their mean size) and at most 0.53 eV, in 18 cases, and the formation energies by a mean 0.09 eV (5% of their mean size) and at most 0.59 eV, in 20 cases.", "Between the atoms, a larger slab moved those differences in rev-vdW-DF2 by a mean 0.08 eV (4% of their mean size) and at most 0.37 eV, in 9 cases, and the formation energies by a mean 0.05 eV (4% of their mean size) and at most 0.20 eV, in 9 cases.", "With three times the starts, on the same potential, 1 of 119 states and 1 of 15 tops were new or over 0.05 eV lower."], "states": {"on the face": {"formation_energy_eV": {"from": "solid Si", "rev-vdW-DF2": -2.23, "RPBE": -2.05, "BEEF-vdW": -2.04, "r²SCAN+rVV10": -2.39, "range": "0.35 eV, 16% of their mean size", "signs": "agree"}, "in_rev-vdW-DF2": {"depth_Å": -1.6, "height_over_the_clean_face's_outermost_atoms_Å": 0.56, "nearest_neighbours_Å": {"Ir": [2.44, 2.44, 2.52, 2.52, 2.64]}, "bader_charge_e": 0.79, "largest_move_of_a_film_atom_Å": 0.14, "strain_energy_of_the_film_without_its_guests_on_the_structures_mesh_eV": 0.2, "wavenumbers_cm-1": "218 239 295", "it_and_its_neighbours_Å": "Si 0.00 0.00 0.56; Ir -0.71 -1.24 -1.42; Ir 1.07 0.95 -1.42; Ir -2.45 0.23 0.03; Ir -0.71 2.36 0.03; Ir 1.85 -1.51 -0.58"}}, "shallow": "No minimum was found that leaves the other atoms on their sites. DFT's starts there ended 4 with one of the film's atoms moved by over 1.5 Å. The lowest structure at that depth, with one of the film's atoms moved by over 1.5 Å, lies +1.54 eV from the state on the face, in rev-vdW-DF2 on the structures' mesh.", "deep": "No minimum was found that leaves the other atoms on their sites. DFT's starts there ended 2 with one of the film's atoms moved by over 1.5 Å. The lowest structure at that depth, with one of the film's atoms moved by over 1.5 Å, lies +2.28 eV from the state on the face, in rev-vdW-DF2 on the structures' mesh."}, "run_times": ["rev-vdW-DF2 single points on a crystal at several volumes in VASP, 2 runs (1 to 2 atoms): 359 to 395 s each on 16 vCPUs (AMD EPYC).", "RPBE single points on a crystal at several volumes in VASP, 2 runs (1 to 2 atoms): 23 to 35 s each on 16 vCPUs (AMD EPYC).", "BEEF-vdW single points on a crystal at several volumes in VASP, 2 runs (1 to 2 atoms): 226 to 395 s each on 16 vCPUs (AMD EPYC, Intel Xeon).", "r²SCAN+rVV10 single points on a crystal at several volumes in VASP, 2 runs (1 to 2 atoms): 80 to 367 s each on 16 vCPUs (AMD EPYC).", "a search with the learned potential PET-MAD, 3 runs (56 to 57 atoms): 46 to 219 s each on 16 vCPUs (AMD EPYC, Intel Xeon).", "rev-vdW-DF2 relaxation of a slab in VASP, with the learned potential PET-MAD choosing the steps, 10 runs (56 to 57 atoms): 597 to 3,548 s each on 16 vCPUs (AMD EPYC).", "rev-vdW-DF2 single point on a slab in VASP, with Bader's charges by critic2, 2 runs (56 to 57 atoms): 588 to 720 s each on 16 vCPUs (AMD EPYC, Intel Xeon).", "RPBE, BEEF-vdW and r²SCAN+rVV10 single points on a slab in VASP, 2 runs (56 to 57 atoms): 2,697 to 3,599 s each on 16 vCPUs (AMD EPYC).", "rev-vdW-DF2 test for spin in VASP (56 atoms): 1,859 s on 16 vCPUs (AMD EPYC).", "rev-vdW-DF2 test for spin, force constants of a guest, and single point without it in VASP (57 atoms): 1,868 s on 16 vCPUs (Intel Xeon)."]}